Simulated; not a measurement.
{"formula": "AgNiPd2O6", "space_group": "C2/m", "property": "relaxed structure and formation energy", "method": {"name": "r²SCAN+U (U = 2.4 eV on Ni)", "program": "dft", "known_error": "On oxides and halides with a U in our tests, it missed measured formation enthalpies by 0.03 eV per atom and volumes by 1% on average. Its competing phases and elements may have used any of our builds. Put on one zero, their energies agreed within 0.13 meV per atom in nine of ten, but about one magnetic run in fifty ended in another state."}, "notes": ["A learned potential took the relaxation's first steps, and DFT finished it. No distortion of lower symmetry was looked for, except any that an order of spins or orbitals brings, so the crystal may be unstable against one.", "The energies of the metals with a U, and of O₂, F₂ and Cl₂, each have a shift that is fitted to measured formation enthalpies.", "A label such as O1 counts that element's sites, in the structure's order.", "The formation energy is relative to fcc Ag, Ni's fitted energy, fcc Pd (ferromagnetic in r²SCAN, unlike the real metal; the moments lower that metal by about 10 meV per Pd atom) and O₂'s fitted energy.", "Our list of phases has no other structure of this formula, so none was compared.", "r²SCAN+U can choose the wrong magnetic order, or give one to a crystal that really has none."], "caution": "Some of these results are doubtful; see the notes after them.", "structure": {"cell": {"a": 5.223, "b": 8.906, "c": 5.915, "beta": 106.85}, "sites": [["Ag", "2a", 0, 0, 0], ["Ni", "2d", 0, 0.5, 0.5], ["Pd", "4h", 0, 0.1668, 0.5], ["O", "4i", 0.2089, 0, 0.6897], ["O", "8j", 0.2215, 0.3427, 0.6727]], "relaxed_in": "r²SCAN+U (U = 2.4 eV on Ni)", "before_relaxation": {"source": "a calculated one, made by putting other elements into a structure from the Materials Project or the Crystallography Open Database and relaxing it with the learned potential PET-OMat", "space_group": "C2/m", "cell": {"a": 5.29, "b": 9.1, "c": 5.641, "beta": 101.79}, "sites": [["Ag", "2a", 0, 0, 0], ["Ni", "2d", 0, 0.5, 0.5], ["Pd", "4h", 0, 0.1691, 0.5], ["O", "4i", 0.1904, 0, 0.6954], ["O", "8j", 0.2087, 0.3364, 0.6813]]}}, "values": {"formation_energy_eV_per_atom": -0.612, "energy_above_hull_meV_per_atom": 54, "band_gap_eV": 0.0, "states_at_fermi_level_per_eV_per_atom": 0.04, "unenhanced_sommerfeld_coefficient_mJ_per_K2_per_mol_of_atoms": 0.09, "density_g_per_cm3": 6.0, "volume_Å3_per_atom": 13.17, "magnetic_order": "ferromagnetic", "kind_of_order_is_decided_in_this_method": false, "net_moment_μB_per_formula_unit": 1.0, "dimensions_of_bonding": 3, "is_polar": false, "nearest_neighbours_Å": {"Ni–O": 1.91, "Pd–O": 1.99, "Ag–O": 2.39}, "neighbours": {"Ag": "6 O (2 at 2.39 and 4 at 2.49 Å)", "Ni": "6 O (4 at 1.91 and 2 at 2.14 Å) [NiO₆ octahedron, uneven bonds, angles 82 to 98°]", "Pd": "6 O (2 at 1.99, 2 at 2.01 and 2 at 2.04 Å) [PdO₆ octahedron, angles 79 to 100°]", "O1": "2 Pd at 1.99 Å, 1 Ni at 2.14 Å and 1 Ag at 2.39 Å", "O2": "1 Ni at 1.91 Å, 2 Pd at 2.01 and 2.04 Å and 1 Ag at 2.49 Å"}, "shortest_distances_of_other_pairs_Å": {"Ni–Pd": 2.97, "Pd–Pd": 2.97, "Ag–Pd": 3.31, "Ag–Ni": 3.33}, "lowest_mixture_of_other_formulas": [{"formula": "AgPd3O6", "space_group": "Cmmm", "share_of_atoms": 0.333, "formation_energy_eV_per_atom": -0.578, "structure_is_from": "OQMD"}, {"formula": "NiPdO3", "space_group": "R-3", "share_of_atoms": 0.333, "formation_energy_eV_per_atom": -0.86, "structure_is_by_analogy": true}, {"formula": "Ag2NiPdO4", "space_group": "P2/m", "share_of_atoms": 0.267, "formation_energy_eV_per_atom": -0.699, "structure_is_from": "our own calculations"}, {"formula": "O2", "share_of_atoms": 0.067}], "energy_above_that_mixture_meV_per_atom": 54}, "notes_on_the_results": {"notes": ["The hull is built from a list of measured and predicted phases of these elements, in the same method. Most of those were relaxed by a learned potential and then loosely by DFT, which in a few left the potential's cell as it was. Where a further search of such a phase's structure and magnetic order ended lower and lowers the hull, that result counts.", "The states at the Fermi level are averaged over about 0.1 eV. Its bands overlap so little that this average may be what gives it most of them, so they and the Sommerfeld coefficient are only rough.", "Another state ties with parallel spins, which are shown by convention.", "Through its 6 O, Ag shares edges with 2 Ni and 4 Pd, and corners with 2 Ni and 4 Pd. Through its 6 O, Ni shares edges with 2 Ag and 6 Pd, and corners with 2 Ag. Through its 6 O, Pd shares edges with 2 Ag, 3 Ni and 3 Pd, and corners with 2 Ag.", "The magnetic order is undecided, since the lowest states are too close to rank with confidence.", "The gap depends on the order: in r²SCAN+U and on the same k-points, another state, with opposed spins and no net moment, has a gap of 0.40 eV.", "Occupations of the d shells' natural orbitals, out of 1 for each spin, with U = 2.4 eV on Ni: Ni, majority 1.00 × 3, 0.99, 0.65 and minority 1.00, 0.99 × 2, 0.33, 0.22.", "The electrons with a U may settle in several states, and this is the lowest that a search found in this cell.", "Any gap is under 0.05 eV, as the valence and conduction bands touch or nearly do. They are at most 0.02 eV apart.", "The crystal comes out as a metal with its U, which suits insulators: a U favours moments, and an order of charges or orbitals that would open a gap can be missed."]}, "run_times": {"relaxation_and_ground_state": ["The learned potential PET-OMat, first guess at the structure, which DFT may not use (10 atoms): 9 s on 4 vCPUs (Intel Xeon).", "r²SCAN+U single point, 13 runs (10 atoms): from 9 s (192 k-points, light settings) to 34 s (192 k-points, spin-polarised, light settings) on 4 vCPUs (AMD EPYC), summing to 3.6 min.", "r²SCAN+U single point, 12 runs (spin-polarised): from 9 s (10 atoms, 240 k-points, light settings) to 49 s (20 atoms, 360 k-points) on 16 vCPUs (AMD EPYC), summing to 3.7 min.", "r²SCAN+U search for the lowest filling of the orbitals, 3 runs (10 atoms, 3×3×3 k-mesh, spin-polarised, light settings): 12 to 20 s each on 4 vCPUs (AMD EPYC), summing to 48 s.", "r²SCAN+U relaxation, 3 runs (10 atoms, spin-polarised): from 15 s (294 k-points, 2 steps) to 52 s (288 k-points, 10 steps) on 16 vCPUs (AMD EPYC), summing to 1.7 min.", "r²SCAN+U single point with band energies, 4 runs (10 atoms, 720 k-points, spin-polarised): from 18 s (bands at 11 k-points) to 35 s (bands at 441 k-points) on 16 vCPUs (AMD EPYC), summing to 95 s.", "Together these used 2.2 vCPU-hours."]}}